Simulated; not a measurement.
{"film": "amorphous SiO₂ of low density", "gas": "HF", "method": "Plane-wave PAW DFT in VASP 6.6.1, at Γ, in fixed periodic cells with one neutral molecule or atom of the gas. The learned potential PET-MAD-S 1.6, with D3, proposed the sites and paths, and chose the optimiser's steps. Any structure here was then relaxed on r²SCAN+rVV10's own forces, with a cutoff of 400 eV and VASP's standard PAW datasets for most non-metals. Those settings also gave the vibrations, and leave multiple bonds such as N₂'s about 1% too long. Energies are single points at those structures, with more accurate datasets and a cutoff of 600 eV, in r²SCAN+rVV10, rev-vdW-DF2, PBE0-D3(BJ) and r²SCAN. The last lacks long-range dispersion, and any of them may prefer another site or path than the first's. Spin is assumed to be absent. Energies have no zero-point or thermal term, unless they say so.", "cells": "The film is modelled by 5 periodic cells, with no surface, which were chosen from 12 for a low energy and a wide gap. Each was built from chosen groups, with no dangling bond, by Wooten, Winer and Weaire's bond switching on our own rough springs, at a chosen 1.8 g/cm³, so its chemistry is assumed, and a deposited film has more defects. The learned potential PET-MAD-S 1.6 then relaxed each, with or without a brief anneal, and kept whichever of 60 or more local disturbances lowered it, and r²SCAN+rVV10 relaxed it to zero stress. This case tried 5 of them, with their atoms relaxed again in VASP.", "check_against_measurements": "This case has no verdict of its own. r²SCAN+rVV10's medians, with zero-point energy, were compared with measurements by marks that were set beforehand. For He, Ne, H₂, O₂, Ar and N₂ in plain, melt-quenched amorphous SiO₂ they're 0.07 eV from silica glass's heats of solution on average, and five bind too strongly. That passes the mark of 0.1 eV, but is 64% of their mean size, so it shows little more than that they're small. SiO₂ of ordinary density that was built by bond switching does the same.", "known_errors": "These are in r²SCAN+rVV10, with percentages of the values' mean size. A case's cells scatter by 0.12 eV (33%) on average, as a standard deviation, so a median of five is itself rough. In cells of 22 films, nearly all of light elements, eight k-points, relaxing at the final settings, or single points in a second code (our DFT code) each moved the value by at most 0.006 eV (under 2%) on average, as did eight copies of the cell with one molecule, in the learned potential. A harder search from another seed found a site more than 0.05 eV lower in 1 of 30 cells, by 0.38 eV (57% of that one).", "film_alone": {"atoms_in_a_cell": {"Si": 36, "O": 72}, "density_g_per_cm3": 1.95, "median_gap_at_Γ_eV": {"r²SCAN+rVV10": 6.31, "rev-vdW-DF2": 5.48, "PBE0-D3(BJ)": 8.24, "r²SCAN": 6.42}}, "definitions": "A cell's energy of solution is that of moving one molecule or atom from the vacuum to the lowest site found in that cell, and is negative where it binds. The gas has to stay whole, with no new covalent bond, though it may bind to a metal's ion, and H₂O, NH₃, HF and H₂ to any cation. The potential relaxed it from dozens of starts in each cell, and r²SCAN+rVV10 from the lowest few of those. A real film also has rare sites that cells so small lack, which could hold the first of a gas more tightly. The gas's vibrations are harmonic, with the film held. One whose force constant is negative or under 0.05 eV/Å² is listed as soft, and is raised to that wherever it's used. The film's strain energy is that of its atoms as they stand, with the gas taken away, minus the relaxed film's. Two of the film's atoms count as bonded up to 0.33 Å beyond their covalent radii's sum, but not a metal to a metal, Si or Ge, nor two cations that only share an edge. A bond is listed as broken or made only if their distance also changes by more than 0.5 Å.", "cells_with_a_value": 5, "free_gas_in_r²SCAN+rVV10": {"bonds_Å": [0.929], "wavenumbers_per_cm": [4100]}, "median_energy_of_solution_eV": {"r²SCAN+rVV10": -0.48, "rev-vdW-DF2": -0.42, "PBE0-D3(BJ)": -0.41, "r²SCAN": -0.37}, "methods_with_dispersion_agree": {"on_the_sign": true, "spread_eV": 0.07, "as_a_percent_of_r²SCAN+rVV10's": 15}, "r²SCAN+rVV10's_median_with_the_gas's_zero-point_energy_eV": -0.41, "by_cell": {"cell 1": {"energy_above_the_free_gas_eV": {"r²SCAN+rVV10": -0.58, "rev-vdW-DF2": -0.44, "PBE0-D3(BJ)": -0.41, "r²SCAN": -0.41}, "r²SCAN+rVV10": {"zero-point_energy_above_the_free_gas's_eV": 0.08, "gas's_wavenumbers_per_cm": [100, 130, 240, 680, 880, 3360], "gas's_bonds_Å": [0.961], "nearest_contacts_Å": "H···O 1.59, H···Si 2.65, F···O 2.72, H···O 2.75, H···Si 2.85, H···O 2.88", "gas's_Bader_charge": -0.05, "from_its_centre_to_the_untouched_film's_nearest_atom_Å": 2.49, "film's_largest_move_Å": "O 0.12", "film's_strain_energy_eV": 0.1, "film's_bonds_changed": "none", "gas's_atoms_from_its_centre_Å": "F 0.03 0.03 0.01; H -0.65 -0.60 -0.23", "film's_atoms_within_4_Å_of_that_centre": "O -1.84 -1.64 -0.41; O 2.40 1.20 0.68; O -2.14 1.01 1.64; O 2.72 -1.29 -0.16; O 0.86 -2.18 -1.90; O 1.13 2.49 -1.31; O -1.11 1.48 -2.41; Si 2.83 -0.31 1.12; O -1.25 2.82 -0.17; Si -0.45 2.72 -1.58; O 1.98 -0.91 2.37; O -0.37 -0.24 3.21; Si -1.07 1.16 2.84; O 0.03 2.20 2.39; Si -2.53 2.00 0.42; Si -1.83 -2.69 0.88; Si 2.14 2.62 -0.04; O -3.17 1.12 -0.78; Si 2.45 -1.93 -1.62; O -0.40 -3.43 0.81; O -2.06 -1.95 2.28; Si -2.65 0.98 -2.31; Si -2.54 -1.92 -1.90; Si 0.91 -1.16 3.55; O -2.71 -0.57 -2.73"}}, "cell 2": {"energy_above_the_free_gas_eV": {"r²SCAN+rVV10": -0.54, "rev-vdW-DF2": -0.44, "PBE0-D3(BJ)": -0.41, "r²SCAN": -0.38}, "r²SCAN+rVV10": {"zero-point_energy_above_the_free_gas's_eV": 0.08, "gas's_wavenumbers_per_cm": [90, 100, 200, 660, 780, 3490], "gas's_bonds_Å": [0.955], "nearest_contacts_Å": "H···O 1.64, H···Si 2.75, F···O 2.88, H···O 2.91, H···Si 2.91, H···O 2.96", "gas's_Bader_charge": -0.04, "from_its_centre_to_the_untouched_film's_nearest_atom_Å": 2.54, "film's_largest_move_Å": "O 0.15", "film's_strain_energy_eV": 0.07, "film's_bonds_changed": "none", "gas's_atoms_from_its_centre_Å": "F 0.00 0.05 -0.01; H 0.02 -0.89 0.15", "film's_atoms_within_4_Å_of_that_centre": "O 0.41 -2.41 0.63; O 2.44 1.42 -0.71; O 2.01 1.29 1.99; O -0.32 0.62 3.04; O -2.09 -1.35 -1.88; O -2.02 1.89 1.45; O -2.96 0.79 -0.78; O 1.31 0.31 -2.93; O 1.60 -1.23 2.57; Si 1.27 0.29 3.01; Si 2.65 0.51 -2.06; Si 1.77 -2.47 1.57; Si -2.71 2.15 0.02; Si 3.09 1.37 0.80; Si -2.77 0.10 -2.19; Si -1.21 1.95 2.84; O 3.26 -0.91 -1.55; O -1.78 3.16 -0.85; O -1.81 0.98 -3.13; Si -0.50 -3.74 0.38; O -1.96 -3.32 -0.08; O 3.07 -2.39 0.64; O 0.84 3.64 -1.38; Si -2.89 -2.53 -1.11"}}, "cell 3": {"energy_above_the_free_gas_eV": {"r²SCAN+rVV10": -0.48, "rev-vdW-DF2": -0.4, "PBE0-D3(BJ)": -0.39, "r²SCAN": -0.37}, "r²SCAN+rVV10": {"zero-point_energy_above_the_free_gas's_eV": 0.07, "gas's_wavenumbers_per_cm": [60, 80, 190, 630, 750, 3590], "gas's_bonds_Å": [0.95], "nearest_contacts_Å": "H···O 1.71, H···O 2.69, H···Si 2.70, F···O 2.88, H···Si 2.96, F···O 3.02", "gas's_Bader_charge": -0.04, "from_its_centre_to_the_untouched_film's_nearest_atom_Å": 2.65, "film's_largest_move_Å": "O 0.07", "film's_strain_energy_eV": 0.06, "film's_bonds_changed": "none", "gas's_atoms_from_its_centre_Å": "F 0.04 0.02 -0.02; H -0.75 -0.33 0.38", "film's_atoms_within_4_Å_of_that_centre": "O -2.06 -0.97 1.26; O 2.19 0.40 -1.89; O -0.14 -0.37 3.00; O 2.16 -2.00 -0.76; O 1.89 -1.73 1.89; O 2.30 2.38 -0.10; Si 2.19 -1.19 -2.18; Si 3.05 1.10 -0.71; Si 2.88 -1.58 0.63; O 3.31 -0.02 0.46; Si -1.69 -0.78 2.87; O 0.90 -1.77 -2.94; Si 1.39 -0.90 3.19; Si -3.04 -2.18 0.66"}}, "cell 4": {"energy_above_the_free_gas_eV": {"r²SCAN+rVV10": -0.48, "rev-vdW-DF2": -0.42, "PBE0-D3(BJ)": -0.41, "r²SCAN": -0.36}, "r²SCAN+rVV10": {"zero-point_energy_above_the_free_gas's_eV": 0.07, "gas's_wavenumbers_per_cm": [40, 60, 170, 600, 700, 3650], "gas's_bonds_Å": [0.948], "nearest_contacts_Å": "H···O 1.71, H···Si 2.91, H···Si 2.94, F···O 3.05, H···O 3.14, F···O 3.22", "gas's_Bader_charge": -0.03, "from_its_centre_to_the_untouched_film's_nearest_atom_Å": 2.63, "film's_largest_move_Å": "O 0.04", "film's_strain_energy_eV": 0.04, "film's_bonds_changed": "none", "gas's_atoms_from_its_centre_Å": "F -0.04 -0.02 -0.01; H 0.74 0.45 0.25", "film's_atoms_within_4_Å_of_that_centre": "O 2.21 1.18 0.73; O -2.42 -1.77 0.76; O -1.05 1.26 2.70; O -1.82 -2.02 -1.80; O -3.13 0.09 -1.00; O 0.72 -2.98 1.23; O -1.43 2.94 0.61; Si -2.91 -1.48 -0.76; Si -2.10 2.21 1.92; Si 3.50 1.20 -0.30; Si 2.51 1.59 2.30; O 3.28 0.62 -1.79; O -3.34 1.34 1.37; Si 1.20 -3.70 -0.14"}}, "cell 5": {"energy_above_the_free_gas_eV": {"r²SCAN+rVV10": -0.48, "rev-vdW-DF2": -0.42, "PBE0-D3(BJ)": -0.38, "r²SCAN": -0.34}, "r²SCAN+rVV10": {"zero-point_energy_above_the_free_gas's_eV": 0.07, "gas's_wavenumbers_per_cm": [50, 70, 170, 570, 670, 3670], "gas's_bonds_Å": [0.947], "nearest_contacts_Å": "H···O 1.76, H···Si 2.80, H···Si 2.89, H···O 2.92, F···O 2.95, F···O 3.05", "gas's_Bader_charge": -0.04, "from_its_centre_to_the_untouched_film's_nearest_atom_Å": 2.7, "film's_largest_move_Å": "O 0.05", "film's_strain_energy_eV": 0.05, "film's_bonds_changed": "none", "gas's_atoms_from_its_centre_Å": "F 0.00 -0.04 0.02; H 0.07 0.76 -0.47", "film's_atoms_within_4_Å_of_that_centre": "O 0.15 2.31 -1.29; O -0.90 -1.12 2.61; O 1.08 0.52 2.81; O -2.57 -1.66 0.68; Si 0.62 -0.98 3.03; O 1.50 -2.01 2.13; O 2.96 1.29 1.02; O 2.60 1.23 -1.85; O -0.49 -3.28 0.90; Si -2.44 -1.08 2.19; Si 2.13 1.64 2.36; Si 1.53 2.40 -2.21; Si -1.91 -3.06 0.18; Si -1.11 3.36 -1.00; O -2.93 0.45 2.34; O 0.61 -0.48 -3.74; O -1.63 -3.17 -1.41; O -1.19 3.60 0.59; O 1.30 2.99 2.05; Si 0.93 -3.44 1.62"}}}, "run_times": ["r²SCAN+rVV10 relaxation and vibrations of the free gas, in VASP (2 atoms): 341 s on 16 vCPUs (Intel Xeon).", "single points in r²SCAN+rVV10, then rev-vdW-DF2, then r²SCAN, then PBE0-D3(BJ), in VASP, 16 runs (2 to 110 atoms): 238 to 2,448 s each on 16 vCPUs (AMD EPYC, Intel Xeon).", "r²SCAN+rVV10 relaxation of the film alone, in VASP, 6 runs (108 atoms): 182 to 556 s each on 16 vCPUs (AMD EPYC, Intel Xeon).", "the search for sites and paths with the learned potential PET-MAD-S 1.6, 5 runs (110 atoms): 7,429 to 10,644 s each on 16 vCPUs (AMD EPYC).", "r²SCAN+rVV10 relaxation of the gas at a site, in VASP, 20 runs (110 atoms): 159 to 506 s each on 16 vCPUs (AMD EPYC, Intel Xeon).", "r²SCAN+rVV10 search for the saddle at a top, in VASP, 79 runs (110 atoms): 281 to 4,129 s each on 16 vCPUs (AMD EPYC, Intel Xeon).", "r²SCAN+rVV10 second search for a saddle, with the electrons converged to 1e-7 eV, in VASP, 4 runs (110 atoms): 731 to 1,314 s each on 16 vCPUs (AMD EPYC, Intel Xeon).", "r²SCAN+rVV10 relaxations from both sides of the highest top, in VASP, 5 runs (110 atoms): 828 to 2,240 s each on 16 vCPUs (AMD EPYC).", "single points in r²SCAN+rVV10, in VASP, 10 runs (108 atoms): 254 to 503 s each on 16 vCPUs (AMD EPYC).", "r²SCAN+rVV10 vibrations of the gas in the held film, in VASP, 10 runs (110 atoms): 518 to 944 s each on 16 vCPUs (AMD EPYC, Intel Xeon)."]}